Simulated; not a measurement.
{"formula": "HfSiO4", "space_group": "I4_1/a", "property": "orbital make-up of the electronic states", "method": {"name": "r²SCAN, with Löwdin's projections of the states", "program": "our DFT code", "known_error": "In our tests on 61 crystals, our DFT code and VASP agreed within 0.05 eV on a centre and 1 point on a share nine times in ten, but another choice of orbitals often changes a share by 10 to 60% of itself, and typically moves a centre by 0.1 eV, or by 0.3 for an early metal's d and 0.7 for a metal's p."}, "notes": ["Our DFT code projects the states on free atoms' orbitals, made orthogonal by Löwdin's method, and our own script averages over energy, so counts and shares are approximate.", "A shell's centre is the mean energy of the middle 80% of its filled states, over all its element's atoms, and its marks are the means around their 10% and 90% points. Its count includes its share of the bonds, so a formally empty shell has one too.", "What a shell has below the lowest energy that is counted, as in the 2s bands of N, O and F, is left out, so its count can be short.", "Energies are from the valence-band top, and states are counted down to −12 eV. A shell may have gaps between its marks, so its centre is a mean and needn't be a level. Weight in a distant band can pull a mark far out, and the centre too.", "The shares of the highest filled and the lowest empty state are means over any states that are degenerate with them. Those within 0.3 eV can differ, since a flatter band nearby can outweigh that state.", "The rest of the states lies in shells that aren't named, such as most elements' outer s, or in no orbital, as between the atoms. Most metals' empty p shells aren't projected on, so their neighbours' counts and shares take in part of that weight.", "These states are calculated without spin–orbit coupling, which would split Hf 5d.", "The remaining notes are on the crystal's structure and ground state.", "The gap in r²SCAN is typically 20 to 30% too narrow, by our tests."], "structure": {"origin_choice": 2, "cell": {"a": 4.72, "c": 10.461}, "sites": [["Hf", "4a", 0, 0.25, 0.125], ["Si", "4b", 0, 0.25, 0.625], ["O", "16f", 0.1577, 0.0103, 0.2975]], "relaxed_in": "r²SCAN", "starting_structure": "a calculated one from the Alexandria database"}, "values": {"filled_shells": {"Hf 5d": {"electrons_per_atom": 1.6, "centre_eV": -3.86, "lower_mark_eV": -6.3, "upper_mark_eV": -1.4}, "Si 3p": {"electrons_per_atom": 0.8, "centre_eV": -4.73, "lower_mark_eV": -5.9, "upper_mark_eV": -2.7}, "O 2p": {"electrons_per_atom": 5.0, "centre_eV": -2.92, "lower_mark_eV": -5.9, "upper_mark_eV": -0.6}}, "shares_within_0.3_eV_of_the_valence_band_top_percent": {"O 2p": 97, "Hf 5d": 1, "Si 3p": 1, "the rest": 1}, "shares_within_0.3_eV_of_the_conduction_band_bottom_percent": {"Hf 5d": 83, "O 2p": 10, "Si 3p": 2, "the rest": 5}, "shares_of_the_highest_filled_state_percent": {"O 2p": 98, "the rest": 1}, "shares_of_the_lowest_empty_state_percent": {"Hf 5d": 82, "O 2p": 8, "Si 3p": 1, "the rest": 8}}, "ground_state": {"method": "r²SCAN", "program": "our DFT code", "energy_above_hull_meV_per_atom": 71, "magnetic_order": "none"}, "notes_on_the_results": {"notes": ["The remaining notes are on the crystal's structure and ground state.", "The crystal lies 71 meV per atom above another structure of this formula, a measured one (COD 9000852) in space group I4_1/amd."]}, "run_times": {"this_property": ["Our DFT code, r²SCAN single point with density of states (12 atoms, 6×6×6 k-mesh, 13×13×13 k-mesh for the density of states): 14 s on 16 vCPUs (AMD EPYC)."]}}